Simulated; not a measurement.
{"formula": "C11H18Cl3N2NbO2", "space_group": "P-1", "property": "band gap", "method": {"name": "HSE06, without phonons or spin–orbit coupling, but for the values that name the coupling", "program": "dft", "known_error": ""}, "notes": ["Coordinates of k are in the reciprocal axes of the conventional cell."], "values": {"band_gap_eV": 2.27, "gap_type": "indirect, but nearly direct", "valence_top_at": "zone-boundary point k = (0, 0.5, 0.5)", "conduction_bottom_at": "zone-boundary point k = (0.5, 0, 0)", "least_direct_gap_eV": 2.29, "least_direct_gap_at": "zone-boundary point k = (0, 0.5, 0.5)", "band_gap_with_spin_orbit_eV": 2.27}, "structure": {"cell": {"a": 7.463, "b": 10.378, "c": 11.17, "alpha": 65.11, "beta": 80.12, "gamma": 84.08}, "sites": [["N", "2i", 0.0749, 0.2308, 0.4193], ["N", "2i", 0.1612, 0.2159, 0.3129], ["H", "2i", 0.0355, 0.9444, 0.4094], ["H", "2i", 0.0647, 0.4711, 0.2004], ["H", "2i", 0.1232, 0.1533, 0.6178], ["H", "2i", 0.1278, 0.3157, 0.8166], ["H", "2i", 0.1617, 0.7392, 0.3864], ["H", "2i", 0.2012, 0.0423, 0.5329], ["H", "2i", 0.1803, 0.6917, 0.8568], ["H", "2i", 0.1791, 0.7899, 0.0288], ["H", "2i", 0.2494, 0.8721, 0.7846], ["H", "2i", 0.329, 0.637, 0.0524], ["H", "2i", 0.343, 0.3143, 0.6205], ["H", "2i", 0.3564, 0.5289, 0.4059], ["H", "2i", 0.3542, 0.6155, 0.7019], ["H", "2i", 0.3598, 0.8484, 0.1522], ["H", "2i", 0.3949, 0.8006, 0.6007], ["H", "2i", 0.406, 0.1172, 0.9104], ["H", "2i", 0.4179, 0.3244, 0.3619], ["H", "2i", 0.4787, 0.2964, 0.8356], ["Nb", "2i", 0.3072, 0.186, 0.1828], ["C", "2i", 0.0255, 0.5274, 0.7131], ["C", "2i", 0.0338, 0.6477, 0.5917], ["C", "2i", 0.0906, 0.1131, 0.5485], ["C", "2i", 0.1351, 0.4081, 0.722], ["C", "2i", 0.1528, 0.6467, 0.4805], ["C", "2i", 0.2554, 0.407, 0.6124], ["C", "2i", 0.2627, 0.5271, 0.4922], ["C", "2i", 0.2832, 0.7628, 0.8504], ["C", "2i", 0.3024, 0.7482, 0.9869], ["C", "2i", 0.4453, 0.702, 0.6752], ["C", "2i", 0.4839, 0.8143, 0.1048], ["O", "2i", 0.4546, 0.8297, 0.9752], ["O", "2i", 0.4575, 0.7215, 0.794], ["Cl", "2i", 0.1147, 0.0617, 0.1178], ["Cl", "2i", 0.2574, 0.4091, 0.0028], ["Cl", "2i", 0.4461, 0.9663, 0.3286]], "relaxed_in": "r²SCAN+rVV10", "starting_structure": "a measured one from the Crystallography Open Database"}, "ground_state": {"method": "r²SCAN+rVV10", "program": "dft", "energy_above_hull_meV_per_atom": 244, "band_gap_eV": 1.45, "magnetic_order": "none"}, "notes_on_the_results": {"notes": ["Spin–orbit coupling doesn't change the gap in r²SCAN on this structure, and so is taken not to change HSE06's."]}, "run_times": {"this_property": ["HSE06 single point with band energies (74 atoms, 12 k-points, bands at 6 k-points): 72 s on 32 vCPUs (Intel Xeon).", "r²SCAN single point, 2 runs (74 atoms): 23 s (12 k-points) and 38 s (60 k-points) on 16 vCPUs (Intel Xeon).", "r²SCAN single point with band energies, 2 runs (74 atoms, 12 k-points): 25 s (bands at 31 k-points) and 45 s (bands at 84 k-points) on 16 vCPUs (Intel Xeon).", "r²SCAN+SOC single point with band energies (74 atoms, 12 k-points, with a search for the band edges over many further k-points): 66 s on 16 vCPUs (Intel Xeon).", "Together these used 91 vCPU-minutes.", "Of these, the runs added for a study of the band edges with spin–orbit coupling (methods run: r²SCAN, r²SCAN+SOC) used 53 vCPU-minutes.", "A calculation may also rest on runs that weren't added for it."]}}